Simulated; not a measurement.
{"material": "Ca(111) on TiO₂-ended SrTiO₃(001) (cubic perovskite structure)", "family": "metal films on ceramics with which they would react", "design": {"metal": "Ca(111)", "substrate": "SrTiO3(001):TiO2"}, "interface": "Ca(111) on TiO₂-ended SrTiO₃(001) (cubic perovskite structure)", "metal_structure": "fcc", "model": "A clean film on a clean face, at 0 K. It is strained to a common cell with at least six of its atoms to a layer, and never to a smaller one or a multiple of that, even where the two lattices match, so it usually meets the face at many different sites. The work of adhesion is the work to part them, or twice the metal's surface energy if that is less. The contact angle follows from it by the Young–Dupré equation.", "method": "r²SCAN+rVV10 with PAW at 450 eV, in the DFT code. The learned potential PET-MAD searched for the face's reconstruction and the film's placing, and DFT relaxed the lowest that it found, with the ceramic's lower half held and the film's outer layers rigid. There is no dipole correction. Each material's crystal and surface energy, and an insulator's band edges, were calculated once beforehand, and aren't among this design's timed runs.", "check_against_measurements": {"summary": "This method failed its check. On 45 pairs that would react, changes in the work of adhesion were 1.3 J/m² from those of liquid drops, mostly read at second hand, where 0.45 was allowed and predicting none gives 0.94. Under half of the large changes had the right sign. The drops' works were divided by 0.78, for temperature. A real drop lies on the products of its reaction, while this film lies on the unreacted crystal. The angle was not scored, and the height and any barrier are unchecked.", "properties": {}}, "warnings": ["To fit the cell, the film is strained by over 7% in one direction, far more than a thick film would hold. The work to part is that strained film's, while the metal's surface energy, which sets the contact angle and caps the work of adhesion, is the unstrained one.", "A barrier below about 1 eV may be no barrier at all, since r²SCAN's Fermi level stops near its own conduction edge, which lies up to 0.8 eV below HSE06's.", "There is no Hubbard U, and no spin unless the metal is a magnet, so electrons that pass to the oxide's cations are poorly described."], "caution": "Some of these results are doubtful; see the notes after them.", "work_of_adhesion_J_per_m2": 1.12, "work_to_part_J_per_m2": 2.71, "work_to_part_before_sides_relax_J_per_m2": 4.07, "work_to_part_by_PET_MAD_J_per_m2": 2.43, "given_back_as_sides_relax_J_per_m2": {"film": 0.41, "ceramic": 0.96}, "contact_angle_degrees": 0, "metal_surface_energy_J_per_m2": 0.56, "ceramic_surface_energy_mean_of_both_faces_J_per_m2": 1.43, "first_layer_above_highest_ceramic_atom_angstrom": 1.6, "first_layer_to_nearest_ceramic_atom": {"Ca–Sr": {"least_angstrom": 3.72, "mean_angstrom": 4.07, "film_atoms": 9, "film_atoms_near_the_least": 8, "near_means_within_angstrom": 0.35}, "Ca–O": {"least_angstrom": 2.35, "mean_angstrom": 2.56, "film_atoms": 9, "film_atoms_near_the_least": 8, "near_means_within_angstrom": 0.35}, "Ca–Ti": {"least_angstrom": 3.17, "mean_angstrom": 3.29, "film_atoms": 9, "film_atoms_near_the_least": 8, "near_means_within_angstrom": 0.35}}, "in_the_top_angstrom_of_a_cell_of_the_bare_face": "2 O and 1 Ti", "area_angstrom2": 121.5, "film_principal_strains": [0.0814, -0.0635], "angle_as_laid_between_film_shortest_in_plane_bond_and_face_shortest_repeat_degrees": 18.4, "k_mesh": [3, 3, 1], "electron_barrier_with_HSE06_edges_eV": -0.26, "ceramic_HSE06_gap_on_its_mesh_eV": 3.36, "barrier_range_over_the_middle_atoms_eV": 0.95, "barrier_definition": "The bulk's HSE06 conduction edge, lined up on the electrostatic potential at the slab's middle atoms, less the slab's r²SCAN+rVV10 Fermi level. The range is the span of those atoms' line-ups. That span is between single sites of a thin, relaxed slab, and isn't the mean's error. In 173 test designs the innermost atoms alone moved the mean by at most about 0.25 eV.", "bulk_HSE06_and_r2SCAN_edges_seconds_on_16_CPUs": 19, "structure_relaxed_by_PET_MAD": {"cell_angstrom": [[-7.794, 7.794, 0.0], [-3.897, -11.691, 0.0], [0.0, 0.0, 32.405]], "elements": ["Sr", "Sr", "Sr", "Sr", "Sr", "Sr", "Sr", "Sr", "O", "O", "O", "O", "O", "O", "O", "O", "Ti", "Ti", "Ti", "Ti", "Ti", "Ti", "Ti", "Ti", "O", "O", "O", "O", "O", "O", "O", "O", "O", "O", "O", "O", "O", "O", "O", "O", "Sr", "Sr", "Sr", "Sr", "Sr", "Sr", "Sr", "Sr", "O", "O", "O", "O", "O", "O", "O", "O", "Ti", "Ti", "Ti", "Ti", "Ti", "Ti", "Ti", "Ti", "O", "O", "O", "O", "O", "O", "O", "O", "O", "O", "O", "O", "O", "O", "O", "O", "Sr", "Sr", "Sr", "Sr", "Sr", "Sr", "Sr", "Sr", "O", "O", "O", "O", "O", "O", "O", "O", "Ti", "Ti", "Ti", "Ti", "Ti", "Ti", "Ti", "Ti", "O", "O", "O", "O", "O", "O", "O", "O", "O", "O", "O", "O", "O", "O", "O", "O", "Ca", "Ca", "Ca", "Ca", "Ca", "Ca", "Ca", "Ca", "Ca", "Ca", "Ca", "Ca", "Ca", "Ca", "Ca", "Ca", "Ca", "Ca", "Ca", "Ca", "Ca", "Ca", "Ca", "Ca", "Ca", "Ca", "Ca", "Ca", "Ca", "Ca", "Ca", "Ca", "Ca", "Ca", "Ca", "Ca"], "positions_angstrom": [[-7.793, -3.896, 5.688], [-7.793, 0.001, 5.688], [-7.793, 3.898, 5.688], [-3.896, -7.793, 5.688], [-3.896, -3.896, 5.688], [-3.896, 0.001, 5.688], [-7.793, -7.793, 5.688], [-11.69, -3.896, 5.688], [-5.846, -1.949, 5.5], [-5.846, 1.948, 5.5], [-5.846, 5.846, 5.5], [-1.949, -5.846, 5.5], [-1.949, -1.949, 5.5], [-1.949, 1.948, 5.5], [-5.846, -5.846, 5.5], [-9.743, -1.949, 5.5], [-5.844, -1.948, 7.4], [-5.844, 1.949, 7.4], [-9.741, -5.845, 7.4], [-9.741, 1.949, 7.4], [-1.947, -1.948, 7.4], [-5.844, -9.742, 7.4], [-5.844, -5.845, 7.4], [-9.741, -1.948, 7.4], [-7.794, -1.948, 7.446], [-7.794, 1.949, 7.446], [-7.794, 5.846, 7.446], [-3.897, -5.845, 7.446], [-3.897, -1.948, 7.446], [-3.897, 1.949, 7.446], [-7.794, -5.845, 7.446], [-3.897, -9.742, 7.446], [-5.844, -3.897, 7.447], [-5.844, 0.0, 7.447], [-5.844, 3.897, 7.447], [-9.741, 0.0, 7.447], [-1.947, -3.897, 7.447], [-1.947, 0.0, 7.447], [-5.844, -7.794, 7.447], [-9.741, -3.897, 7.447], [-7.794, -3.897, 9.417], [-7.794, 0.0, 9.417], [-7.794, 3.897, 9.417], [-3.897, -7.794, 9.417], [-3.897, -3.897, 9.417], [-3.897, 0.0, 9.417], [-3.897, 3.897, 9.417], [0.0, 0.0, 9.417], [-5.846, -1.949, 9.417], [-5.846, 1.948, 9.417], [-5.846, 5.846, 9.417], [-1.949, -5.846, 9.417], [-1.949, -1.949, 9.417], [-1.949, 1.948, 9.417], [-5.846, -5.846, 9.417], [-9.743, -1.949, 9.417], [-5.848, -1.95, 11.312], [-5.848, 1.946, 11.308], [-5.845, 5.846, 11.309], [-1.95, -5.847, 11.312], [-1.946, -1.946, 11.308], [-1.949, 1.948, 11.31], [-5.848, -5.846, 11.312], [-9.742, -1.948, 11.346], [-7.786, -1.948, 11.431], [-7.791, 1.95, 11.438], [-7.79, 5.846, 11.437], [-3.898, -5.844, 11.438], [-3.892, -1.946, 11.431], [-3.898, 1.948, 11.425], [-7.793, -5.846, 11.431], [-3.902, -9.741, 11.439], [-5.841, -3.897, 11.436], [-5.842, 0.002, 11.441], [-5.843, 3.895, 11.43], [-9.74, 0.006, 11.433], [-1.944, -3.892, 11.428], [-1.944, 0.002, 11.435], [-5.844, -7.793, 11.435], [-9.739, -3.903, 11.438], [-7.816, -3.872, 13.212], [-7.816, -0.019, 13.219], [-7.796, 3.896, 13.188], [-3.876, -7.815, 13.21], [-3.902, -3.901, 13.193], [-3.898, -0.001, 13.192], [-3.892, 3.902, 13.191], [-7.769, 7.82, 13.218], [-5.827, -1.952, 13.432], [-5.827, 1.96, 13.446], [-5.834, 5.819, 13.442], [-1.945, -5.826, 13.423], [-1.941, -1.947, 13.432], [-1.977, 1.951, 13.434], [-5.861, -5.849, 13.443], [-9.729, -1.948, 13.432], [-5.855, -1.946, 15.263], [-5.831, 1.96, 15.27], [-5.838, 5.85, 15.271], [-9.747, 1.943, 15.252], [-1.943, -1.94, 15.253], [-1.943, 1.953, 15.262], [-5.859, -5.845, 15.268], [-9.733, -1.937, 15.38], [-7.759, -1.929, 15.567], [-7.787, 1.966, 15.579], [-7.79, 5.846, 15.587], [-3.904, -5.832, 15.566], [-3.883, -1.942, 15.582], [-3.896, 1.946, 15.629], [-7.795, -5.861, 15.622], [-3.92, -9.73, 15.536], [-5.843, -3.896, 15.585], [-5.828, 0.01, 15.592], [-5.841, 3.895, 15.627], [-9.732, 0.038, 15.55], [-1.947, -3.883, 15.576], [-1.943, 0.004, 15.583], [-5.863, -7.791, 15.593], [-9.731, -3.92, 15.556], [-11.725, -7.782, 16.903], [-9.63, -1.725, 19.173], [-19.426, -3.831, 16.944], [-11.686, -3.889, 16.936], [-15.571, 3.874, 16.941], [-15.575, -7.774, 16.907], [-15.605, -0.04, 16.982], [-11.718, 0.031, 16.907], [-15.563, -3.921, 16.927], [-14.684, -9.586, 20.312], [-12.679, -1.897, 20.464], [-11.775, -11.633, 21.003], [-13.608, -5.719, 20.196], [-9.782, -4.582, 20.683], [-17.481, -6.743, 20.322], [-10.757, -8.118, 20.519], [-14.644, 1.13, 20.444], [-16.106, -2.888, 20.497], [-13.208, 2.567, 23.702], [-14.507, -1.33, 23.702], [-10.61, -0.031, 23.702], [-15.806, -5.227, 23.702], [-11.909, -3.928, 23.702], [-8.012, -2.629, 23.702], [-13.208, -7.825, 23.702], [-9.311, -6.526, 23.702], [-10.61, -10.423, 23.702], [-12.775, -9.99, 26.905], [-10.177, -2.196, 26.905], [-17.971, -4.794, 26.905], [-11.476, -6.093, 26.905], [-15.373, 3.0, 26.905], [-15.373, -7.392, 26.905], [-16.672, -0.897, 26.905], [-12.775, 0.402, 26.905], [-14.074, -3.495, 26.905]]}, "structure_relaxed_by_DFT": {"cell_angstrom": [[-7.794, 7.794, 0.0], [-3.897, -11.691, 0.0], [0.0, 0.0, 32.405]], "elements": ["Sr", "Sr", "Sr", "Sr", "Sr", "Sr", "Sr", "Sr", "O", "O", "O", "O", "O", "O", "O", "O", "Ti", "Ti", "Ti", "Ti", "Ti", "Ti", "Ti", "Ti", "O", "O", "O", "O", "O", "O", "O", "O", "O", "O", "O", "O", "O", "O", "O", "O", "Sr", "Sr", "Sr", "Sr", "Sr", "Sr", "Sr", "Sr", "O", "O", "O", "O", "O", "O", "O", "O", "Ti", "Ti", "Ti", "Ti", "Ti", "Ti", "Ti", "Ti", "O", "O", "O", "O", "O", "O", "O", "O", "O", "O", "O", "O", "O", "O", "O", "O", "Sr", "Sr", "Sr", "Sr", "Sr", "Sr", "Sr", "Sr", "O", "O", "O", "O", "O", "O", "O", "O", "Ti", "Ti", "Ti", "Ti", "Ti", "Ti", "Ti", "Ti", "O", "O", "O", "O", "O", "O", "O", "O", "O", "O", "O", "O", "O", "O", "O", "O", "Ca", "Ca", "Ca", "Ca", "Ca", "Ca", "Ca", "Ca", "Ca", "Ca", "Ca", "Ca", "Ca", "Ca", "Ca", "Ca", "Ca", "Ca", "Ca", "Ca", "Ca", "Ca", "Ca", "Ca", "Ca", "Ca", "Ca", "Ca", "Ca", "Ca", "Ca", "Ca", "Ca", "Ca", "Ca", "Ca"], "positions_angstrom": [[-7.793, -3.896, 5.688], [-7.793, 0.001, 5.688], [-7.793, 3.898, 5.688], [-3.896, -7.793, 5.688], [-3.896, -3.896, 5.688], [-3.896, 0.001, 5.688], [-7.793, -7.793, 5.688], [-11.69, -3.896, 5.688], [-5.846, -1.949, 5.5], [-5.846, 1.948, 5.5], [-5.846, 5.846, 5.5], [-1.949, -5.846, 5.5], [-1.949, -1.949, 5.5], [-1.949, 1.948, 5.5], [-5.846, -5.846, 5.5], [-9.743, -1.949, 5.5], [-5.844, -1.948, 7.4], [-5.844, 1.949, 7.4], [-9.741, -5.845, 7.4], [-9.741, 1.949, 7.4], [-1.947, -1.948, 7.4], [-5.844, -9.742, 7.4], [-5.844, -5.845, 7.4], [-9.741, -1.948, 7.4], [-7.794, -1.948, 7.446], [-7.794, 1.949, 7.446], [-7.794, 5.846, 7.446], [-3.897, -5.845, 7.446], [-3.897, -1.948, 7.446], [-3.897, 1.949, 7.446], [-7.794, -5.845, 7.446], [-3.897, -9.742, 7.446], [-5.844, -3.897, 7.447], [-5.844, 0.0, 7.447], [-5.844, 3.897, 7.447], [-9.741, 0.0, 7.447], [-1.947, -3.897, 7.447], [-1.947, 0.0, 7.447], [-5.844, -7.794, 7.447], [-9.741, -3.897, 7.447], [-7.794, -3.897, 9.417], [-7.794, 0.0, 9.417], [-7.794, 3.897, 9.417], [-3.897, -7.794, 9.417], [-3.897, -3.897, 9.417], [-3.897, 0.0, 9.417], [-3.897, 3.897, 9.417], [0.0, 0.0, 9.417], [-5.846, -1.949, 9.417], [-5.846, 1.948, 9.417], [-5.846, 5.846, 9.417], [-1.949, -5.846, 9.417], [-1.949, -1.949, 9.417], [-1.949, 1.948, 9.417], [-5.846, -5.846, 9.417], [-9.743, -1.949, 9.417], [-5.848, -1.951, 11.298], [-5.848, 1.947, 11.296], [-5.848, 5.843, 11.297], [-1.952, -5.847, 11.298], [-1.949, -1.948, 11.298], [-1.952, 1.946, 11.297], [-5.848, -5.847, 11.298], [-9.745, -1.95, 11.306], [-7.796, -1.951, 11.424], [-7.798, 1.946, 11.43], [-7.795, 5.844, 11.43], [-3.902, -5.847, 11.43], [-3.898, -1.95, 11.425], [-3.902, 1.946, 11.422], [-7.798, -5.848, 11.429], [-3.903, -9.745, 11.43], [-5.849, -3.9, 11.429], [-5.85, -0.002, 11.43], [-5.85, 3.894, 11.422], [-9.748, 0.0, 11.424], [-1.952, -3.897, 11.425], [-1.951, -0.001, 11.429], [-5.85, -7.796, 11.43], [-9.747, -3.902, 11.431], [-7.809, -3.89, 13.183], [-7.806, -0.01, 13.181], [-7.802, 3.892, 13.18], [-3.894, -7.806, 13.183], [-3.9, -3.897, 13.181], [-3.903, -0.007, 13.18], [-3.899, 3.895, 13.178], [-7.789, 7.801, 13.191], [-5.846, -1.954, 13.424], [-5.845, 1.954, 13.433], [-5.849, 5.823, 13.435], [-1.958, -5.841, 13.426], [-1.951, -1.95, 13.432], [-1.973, 1.945, 13.432], [-5.858, -5.851, 13.44], [-9.746, -1.947, 13.426], [-5.86, -1.957, 15.258], [-5.846, 1.953, 15.267], [-5.855, 5.838, 15.266], [-9.756, 1.94, 15.26], [-1.954, -1.952, 15.27], [-1.96, 1.942, 15.264], [-5.864, -5.854, 15.272], [-9.752, -1.952, 15.291], [-7.795, -1.951, 15.542], [-7.804, 1.957, 15.555], [-7.801, 5.833, 15.575], [-3.909, -5.846, 15.567], [-3.905, -1.959, 15.553], [-3.91, 1.941, 15.589], [-7.809, -5.865, 15.588], [-3.92, -9.746, 15.532], [-5.859, -3.902, 15.569], [-5.843, -0.005, 15.553], [-5.857, 3.888, 15.594], [-9.752, 0.005, 15.544], [-1.962, -3.901, 15.563], [-1.964, -0.004, 15.573], [-5.874, -7.803, 15.576], [-9.753, -3.915, 15.533], [-11.724, -7.802, 16.937], [-9.635, -1.758, 19.275], [-19.452, -3.862, 16.905], [-11.704, -3.906, 16.958], [-15.594, 3.872, 16.934], [-15.597, -7.79, 16.926], [-15.624, -0.03, 16.972], [-11.731, 0.011, 16.92], [-15.6, -3.926, 16.931], [-14.653, -9.567, 20.239], [-12.674, -1.894, 20.403], [-11.626, -11.466, 20.744], [-13.586, -5.674, 20.158], [-9.829, -4.767, 20.418], [-17.471, -6.701, 20.218], [-10.712, -8.102, 20.45], [-14.514, 1.214, 20.307], [-16.037, -2.8, 20.428], [-13.172, 2.571, 23.57], [-14.471, -1.326, 23.57], [-10.574, -0.027, 23.57], [-15.77, -5.223, 23.57], [-11.873, -3.924, 23.57], [-7.976, -2.625, 23.57], [-13.172, -7.821, 23.57], [-9.275, -6.522, 23.57], [-10.574, -10.419, 23.57], [-12.739, -9.986, 26.774], [-10.141, -2.192, 26.774], [-17.935, -4.79, 26.774], [-11.44, -6.089, 26.774], [-15.337, 3.004, 26.774], [-15.337, -7.388, 26.774], [-16.636, -0.893, 26.774], [-12.739, 0.406, 26.774], [-14.038, -3.491, 26.774]]}, "work_of_adhesion_is_capped": "The calculated work to part is larger than the metal's own work of cohesion, so the work of adhesion is the latter. The work to part is the interface's, and a margin of under about 0.1 J/m² doesn't settle which would break first.", "notes_on_the_results": {"known_limit": "The size of a negative barrier is unsure. Such a value says only that this method finds no barrier, with r²SCAN+rVV10's Fermi level above even HSE06's bulk conduction edge. Electrons can then enter the ceramic and bend its bands over 1 to 3 nm, so the value depends on the depth at which it's read, which here is the middle of a thin slab. On TiO₂ and titanates, and less so on NaTaO₃ and WO₃, a negative value may come more from the line-up than from bending, as it depends on which atoms place the edge. Which atoms place the edge correctly wasn't established.", "warnings": ["The first layer's atoms have moved sideways against one another by 1.4 Å in rms, so that layer has turned or rearranged under the rest of the film, and the results are for that structure. In PET-MAD this placing takes 2.43 J/m² to part, against a median of 2.43 for all 16.", "The ceramic's top, from which the height is taken, is at its highest O, and 0.35 Å above the bare face's. Of the atoms in its outer 1 Å, 16 of 16 O have risen by 0.29 to 0.35 Å and 8 of 8 Ti have risen by 0.11 to 0.14 Å.", "In every placing that PET-MAD tried, some atom left its layer, so this interface is not abrupt.", "By PET-MAD's energies of known phases, these two would react, by 0.24 eV an atom. This is their contact before any new phase has grown."]}, "run_times": ["search of a film's placings with PET-MAD (156 atoms): 320 s on 16 vCPUs (AMD EPYC).", "r²SCAN+rVV10 relaxation of a slab, 6 runs (36 to 156 atoms): 58 to 2,296 s each on 16 vCPUs (AMD EPYC, Intel Xeon).", "r²SCAN+rVV10 levels of a slab (156 atoms): 541 s on 16 vCPUs (Intel Xeon)."]}